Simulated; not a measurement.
{"formula": "MgFeSn2O6", "space_group": "P1", "property": "refractive index and optical absorption", "method": {"name": "r²SCAN+U by independent particles, moved to HSE06's gap, without excitons, local fields, phonons or spin–orbit coupling", "program": "dft", "known_error": "We have no test on magnets, and in our tests on 54 other crystals with direct gaps over 1.2 eV, it missed the refractive index measured below the gap by 3% on average."}, "notes": ["Those differ slightly, which adds to the error of any difference between the runs, and can by itself fail a check.", "In a magnet one shift for all transitions is crude, and those within an ion's own shell, which colour many such crystals, are missing.", "The onsets share the error of HSE06's gap. In our tests on 44 magnetic insulators of 3d metals, HSE06 missed the measured gap, mostly an edge of absorption, by 0.7 eV on average, and was usually too wide.", "The remaining notes are on the crystal's structure and ground state.", "In our tests on oxides, the gap in r²SCAN with a U missed measured ones by 0.5 eV on average, and was about as often too wide as too narrow.", "r²SCAN+U can choose the wrong magnetic order, or give one to a crystal that really has none.", "With a U, an order of the d orbitals can distort a crystal far more than it really does."], "caution": "Some of these results are doubtful; see the notes after them.", "structure": {"cell": {"a": 5.282, "b": 5.307, "c": 5.604, "alpha": 91.1, "beta": 117.22, "gamma": 119.67}, "sites": [["Mg", "1a", 0, 0, 0], ["Fe", "1a", 0.4304, 0.7117, 0.1499], ["Sn", "1a", 0.0122, 0.502, 0.5197], ["Sn", "1a", 0.4173, 0.2048, 0.6265], ["O", "1a", 0.203, 0.794, 0.3222], ["O", "1a", 0.2095, 0.9077, 0.8096], ["O", "1a", 0.509, 0.5988, 0.818], ["O", "1a", 0.5222, 0.3908, 0.3256], ["O", "1a", 0.8978, 0.294, 0.8095], ["O", "1a", 0.9319, 0.1187, 0.3252]], "relaxed_in": "r²SCAN+U (U = 2.5 eV on Fe)", "starting_structure": "a calculated one, made by putting other elements into a structure from the Materials Project or the Crystallography Open Database and relaxing it with the learned potential PET-OMat"}, "values": {"refractive_index_at_long_wavelengths": 1.95, "electronic_permittivity": 3.82, "refractive_index_at_589_nm": 2.0, "refractive_index_at_589_nm_by_polarisation": {"at 29° from c": 1.97, "at 50° from b": 2.01, "at 22° from a": 2.02}, "birefringence_at_long_wavelengths": 0.039, "birefringence_at_589_nm": 0.046, "abbe_number": null, "onset_of_direct_absorption_at_1_per_μm_eV": 3.49, "onset_above_band_gap_eV": 1.85, "onset_of_direct_absorption_at_10_per_μm_eV": 4.57, "direct_absorption_at_589_nm_per_μm": 0.16, "efficiency_of_an_ideal_solar_cell_0.5_μm_thick_by_direct_absorption_percent": 5.2}, "ground_state": {"method": "r²SCAN+U", "program": "dft", "energy_above_hull_meV_per_atom": 19, "magnetic_order": "antiferromagnetic"}, "notes_on_the_results": {"notes": ["Every transition is moved up by 0.45 eV, which makes the least direct gap 1.63 eV, as in HSE06. That is also its band gap.", "The transition across r²SCAN+U's least direct gap is weak: its Kane energy 2|p|²/m is 0.05 eV, as a mean over polarisations. The first transition at that point whose mean Kane energy is 1 eV or more lies 2.38 eV higher.", "Direct absorption that is under 1 per μm, but can still matter in a thick piece, begins at the least direct gap of 1.63 eV.", "Some polarisation reaches 1 per μm at 3.22 eV, and at 3.67 eV all of them do, a spread of 0.45 eV. The first polarisation lies at 39° from b and the last at 36° from c, 84° apart.", "Up to 9 eV, the mean ε₂, smoothed, has a peak of 3.2 at 7.6 eV.", "Light of 589 nm lies above the direct gap, so the index there is the real part of a complex one, which we haven't tested and which can change fast with the wavelength. The mean index rises by 0.0329 from 656 to 486 nm, for an Abbe number of 30.5, which doesn't count, since the crystal absorbs at or near those wavelengths.", "Sunlight (AM1.5G) offers 24.6 mA/cm² above the band gap of 1.63 eV, of which a film 500 nm thick on a mirror, with no reflection at its front, absorbs 4.4. With only the radiative loss of a perfect absorber with that gap, a film's efficiency would be 5.2%.", "The remaining notes are on the crystal's structure and ground state.", "The crystal's relaxation began in space group R3 with 10 atoms in the primitive cell, and didn't keep that symmetry.", "The lowest calculated mixture of competing phases rests on the fitted energy of Fe, with which that metal's compounds are usually off by 0.1 eV for each of its atoms, and seldom by over 0.3. Alloys and other metal-rich compounds of Fe are left out in r²SCAN+U, and one of them might lower the mixture."]}, "run_times": {"this_property": ["HSE06 single point with band energies (20 atoms, 32 k-points, bands at 1 k-point, spin-polarised): 2.0 min on 16 vCPUs (Intel Xeon).", "PBEsol+U single point, 2 runs (20 atoms, 12 k-points, spin-polarised): 14 s each on 4 vCPUs (Intel Xeon).", "PBEsol+U search for the lowest filling of the orbitals (20 atoms, 12 k-points, spin-polarised, light settings): 59 s on 4 vCPUs (Intel Xeon Platinum 8259CL).", "HSE06 single point with band energies (20 atoms, 32 k-points, bands at 1 k-point, spin-polarised): 6.1 min on 16 vCPUs (AMD EPYC).", "r²SCAN+U single point with independent-particle optics, 2 runs (20 atoms, 196 k-points, spin-polarised): 2.6 min (1 k-point for the optics, 36 empty bands) and 39 min (64 empty bands) on 16 vCPUs (AMD EPYC).", "Together these used 13 vCPU-hours."]}}